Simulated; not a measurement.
{"material": "K₀.₅Ag₀.₅NbO₃/LaAlO₃ on NdGaO₃(001)", "family": "junctions of perovskite oxides", "design": {"substrate": "NdGaO3", "face": "001", "first": "K0.5Ag0.5NbO3", "second": "LaAlO3"}, "junction": "K₀.₅Ag₀.₅NbO₃/LaAlO₃ on NdGaO₃(001)", "structure": "perovskite", "substrate": "NdGaO₃", "face": "(001)", "method": {"program": "dft", "version": "0.2.0 for most permittivities and relaxations of superlattices", "settings": "PAW at 520 eV. Each layer is relaxed in r²SCAN as a strained bulk crystal. Its band edges are those of a dielectric-dependent hybrid, which is PBE0 with its share of exact exchange set once to the inverse of the layer's electronic permittivity in r²SCAN. r²SCAN adds the shifts from a finer k-mesh and from spin–orbit coupling. The potentials at the atoms of an r²SCAN superlattice line up the two layers, whose middles are held while the interfaces relax, and the barriers are the mean of its two interfaces'."}, "check_against_measurements": {"summary": "The barrier for holes was compared with five measured junctions (Schafranek et al., 2011; Treske et al., 2015; Baniecki et al., 2017; Kim et al., 2019; Hoffmann et al., 2026), which are too few for a verdict. Two of the five are photoemission values that their authors think 0.3 and 0.4 eV too small, and two more junctions were left out since laboratories disagree. Its mean error was 0.58 eV in a value, more than the measured values' mean size of 0.34 eV, and 0.43 eV in a change between two junctions, which beats predicting no change (0.73 eV) only through one of the five. Two barriers calculated as 1.1 eV were measured as 0.16 and 0.30 eV, and one calculated as −0.54 eV as 0.15 eV. HSE06, which hadn't been chosen beforehand, did better on the same five, with 0.37 eV in a value and 0.16 eV in a change. The barrier for electrons did worse than predicting no change, with a mean error of 1.2 eV on six junctions, whose values were derived from valence offsets and gaps, or from tunnelling fits that their authors call underestimates (Kim et al., 2017 and 2019; Cho et al., 2021). Alloys and the gaps are unchecked.", "properties": {"barrier for holes": {"bar": "missed, with too few cases, an error in a change of 0.43 eV, against a bar of 0.35 and 0.73 for predicting no change, and an error in a value of 0.58 eV, against a bar of 0.17", "least_change_taken_as_resolved": "0.75 eV"}}, "failed": {"barrier for electrons": "an error in a change of 0.83 eV, against a bar of 0.13 and 0.27 for predicting no change"}}, "warnings": "An alloy is one small ordered cell, the interfaces are undoped, and the atoms don't vibrate. Whether a layer could be grown, or would relax its strain, separate or take another structure, is untested. Each bulk layer keeps a centre of inversion, so a ferroelectric is calculated unpolarised. The superlattice's free planes can polarise. In five junctions with a titanate, barring their moves in the plane changed the r²SCAN line-up by up to 0.05 eV. Relaxed in the DFT code's r²SCAN, eleven alloys' lattice constants lay from 0.1% below to 0.8% above the interpolated ones, so an alloy's strains can be out by that much. Two B cations in equal amounts are in rock-salt order, whose gap may be far from a random alloy's. The layers share an AO plane at one interface and a BO₂ plane at the other, and the barriers are the mean of the two. Those planes leave no charge even where the cations' valences differ, so any electron gas is left out.", "definitions": "The barrier for electrons is the second layer's conduction edge less the first's, and that for holes is the first's valence edge less the second's. Of the four methods, the last is the result, and the only one that the check against measurements speaks of. The substrate only sets the lattice in the plane. Strain is positive under tension, against a lattice that in an alloy is interpolated linearly between calculated ones.", "barriers_from_the_first_layer_into_the_second_eV": {"r²SCAN": {"electrons": 2.27, "holes": 0.157}, "HSE06": {"electrons": 2.21, "holes": 0.133}, "dielectric-dependent hybrid": {"electrons": 2.384, "holes": 0.573}, "that hybrid with spin–orbit coupling": {"electrons": 2.391, "holes": 0.613}}, "calculated_alignment": "straddling (type I)", "layers": [{"material": "K₀.₅Ag₀.₅NbO₃", "is_an_ordered_model_of_an_alloy": true, "strains_along_the_cell_vectors_in_the_plane_percent": [-2.37, -2.37], "principal_strains_in_the_plane_percent": [-2.37, -2.37], "strain_along_the_growth_percent": 1.43, "mean_bonds_A": {"Nb–O": 1.979}, "mean_B_O_B_angles_degrees": {"in the plane": 162.1, "across the plane": 167.9}, "electronic_permittivity_r2scan": 6.36, "share_of_exact_exchange": 0.157, "orbitals_of_the_edges_r2scan": {"valence": {"O 2p": 0.468, "Ag 4d": 0.531}, "conduction": {"Nb 4d": 1.0}}, "gap_eV": {"r²SCAN": 1.555, "HSE06": 2.539, "dielectric-dependent hybrid": 2.477, "that hybrid with spin–orbit coupling": 2.433}, "structure_before_relaxing_A": {"symbols": ["O", "O", "O", "O", "O", "O", "O", "O", "O", "O", "O", "O", "Nb", "Nb", "Nb", "Nb", "K", "Ag", "K", "Ag"], "cell": [[5.47, 0.0, 0.0], [0.0, 5.47, 0.0], [0.0, 0.0, 8.039045]], "positions": [[1.23075, 1.50425, -0.200972], [3.96575, 1.23075, 0.200972], [1.50425, 4.23925, -0.200972], [4.23925, 3.96575, 0.200972], [0.273506, 0.0, 2.009761], [2.461494, 2.735, 2.009761], [1.23075, 1.50425, 4.220494], [3.96575, 1.23075, 3.81855], [1.50425, 4.23925, 4.220494], [4.23925, 3.96575, 3.81855], [-0.273506, 0.0, 6.029284], [3.008506, 2.735, 6.029284], [0.0, 0.0, 0.0], [2.735, 2.735, 0.0], [0.0, 0.0, 4.019522], [2.735, 2.735, 4.019522], [2.735, 0.0, 2.009761], [0.0, 2.735, 2.009761], [2.735, 0.0, 6.029284], [0.0, 2.735, 6.029284]]}, "structure_after_relaxing_A": {"symbols": ["O", "O", "O", "O", "O", "O", "O", "O", "O", "O", "O", "O", "Nb", "Nb", "Nb", "Nb", "K", "Ag", "K", "Ag"], "cell": [[5.47, 0.0, 0.0], [0.0, 5.47, 0.0], [0.0, 0.0, 8.037566]], "positions": [[1.184456, 1.550544, 7.806219], [3.917628, 1.182631, 1.6e-05], [1.552372, 4.287369, 8.03755], [4.285544, 3.919456, 0.231347], [0.107046, 0.183825, 2.009391], [2.551148, 2.627979, 2.009391], [1.184456, 1.550544, 4.25013], [3.917628, 1.182631, 4.018767], [1.552372, 4.287369, 4.018799], [4.285544, 3.919456, 3.787436], [5.362954, -0.183825, 6.028174], [2.918852, 2.842021, 6.028174], [-0.0, -0.0, -0.0], [2.735, 2.735, -0.0], [-0.0, -0.0, 4.018783], [2.735, 2.735, 4.018783], [2.775491, -0.040499, 2.009391], [0.028127, 2.706881, 2.009391], [2.694509, 0.040499, 6.028174], [-0.028127, 2.763119, 6.028174]]}}, {"material": "LaAlO₃", "is_an_ordered_model_of_an_alloy": false, "strains_along_the_cell_vectors_in_the_plane_percent": [2.0, 2.0], "principal_strains_in_the_plane_percent": [2.0, 2.0], "strain_along_the_growth_percent": -1.59, "mean_bonds_A": {"Al–O": 1.921}, "mean_B_O_B_angles_degrees": {"in the plane": 170.4, "across the plane": 165.6}, "electronic_permittivity_r2scan": 4.39, "share_of_exact_exchange": 0.228, "orbitals_of_the_edges_r2scan": {"valence": {"O 2p": 0.944, "La 5p": 0.006, "La 5d": 0.045}, "conduction": {"O 2s": 0.054, "O 2p": 0.027, "La 5d": 0.883, "La 4f": 0.034}}, "gap_eV": {"r²SCAN": 3.983, "HSE06": 4.882, "dielectric-dependent hybrid": 5.434, "that hybrid with spin–orbit coupling": 5.436}, "structure_before_relaxing_A": {"symbols": ["O", "O", "O", "O", "O", "O", "O", "O", "O", "O", "O", "O", "Al", "Al", "Al", "Al", "La", "La", "La", "La"], "cell": [[5.47, 0.0, 0.0], [0.0, 5.47, 0.0], [0.0, 0.0, 7.494637]], "positions": [[1.23075, 1.50425, -0.187376], [3.96575, 1.23075, 0.187376], [1.50425, 4.23925, -0.187376], [4.23925, 3.96575, 0.187376], [0.273485, 0.0, 1.873659], [2.461515, 2.735, 1.873659], [1.23075, 1.50425, 3.934695], [3.96575, 1.23075, 3.559942], [1.50425, 4.23925, 3.934695], [4.23925, 3.96575, 3.559942], [-0.273485, 0.0, 5.620978], [3.008485, 2.735, 5.620978], [0.0, 0.0, 0.0], [2.735, 2.735, 0.0], [0.0, 0.0, 3.747319], [2.735, 2.735, 3.747319], [2.735, 0.0, 1.873659], [0.0, 2.735, 1.873659], [2.735, 0.0, 5.620978], [0.0, 2.735, 5.620978]]}, "structure_after_relaxing_A": {"symbols": ["O", "O", "O", "O", "O", "O", "O", "O", "O", "O", "O", "O", "Al", "Al", "Al", "Al", "La", "La", "La", "La"], "cell": [[5.47, 0.0, 0.0], [0.0, 5.47, 0.0], [0.0, 0.0, 7.463048]], "positions": [[1.367182, 1.367829, 7.299823], [4.102182, 1.367171, 0.163225], [1.367818, 4.102829, 7.299823], [4.102818, 4.102171, 0.163225], [0.235842, 4.9e-05, 1.865762], [2.499158, 2.735049, 1.865762], [1.367182, 1.367829, 3.894749], [4.102182, 1.367171, 3.568299], [1.367818, 4.102829, 3.894749], [4.102818, 4.102171, 3.568299], [5.234158, -4.9e-05, 5.597286], [2.970842, 2.734951, 5.597286], [0.0, -0.0, 0.0], [2.735, 2.735, 0.0], [0.0, -0.0, 3.731524], [2.735, 2.735, 3.731524], [2.733372, -0.000215, 1.865762], [0.001628, 2.734785, 1.865762], [2.736628, 0.000215, 5.597286], [-0.001628, 2.735215, 5.597286]]}}], "superlattice": {"thicknesses_A": {"K₀.₅Ag₀.₅NbO₃": 22.1, "LaAlO₃": 24.3}, "atoms_held": [1, 3, 6, 8, 11, 14, 17, 20, 23, 26, 29, 31, 34, 36, 39, 42, 45, 48, 51, 53, 56, 59, 63, 66, 70, 73, 76, 79, 82, 85, 89, 92, 95, 98, 102, 105, 108, 111, 115, 118], "structure_before_relaxing_A": {"symbols": ["O", "O", "O", "O", "O", "O", "O", "O", "O", "O", "O", "O", "O", "O", "O", "O", "O", "O", "O", "O", "O", "O", "O", "O", "O", "O", "O", "O", "O", "O", "O", "O", "O", "Nb", "Nb", "Nb", "Nb", "Nb", "Nb", "Nb", "Nb", "Nb", "Nb", "Nb", "K", "K", "K", "Ag", "Ag", "Ag", "K", "K", "Ag", "Ag", "Ag", "O", "O", "O", "O", "O", "O", "O", "O", "O", "O", "O", "O", "O", "O", "O", "O", "O", "O", "O", "O", "O", "O", "O", "O", "O", "O", "O", "O", "O", "O", "O", "O", "O", "O", "O", "O", "O", "O", "O", "Al", "Al", "Al", "Al", "Al", "Al", "Al", "Al", "Al", "Al", "Al", "Al", "Al", "La", "La", "La", "La", "La", "La", "La", "La", "La", "La", "La", "La", "La"], "cell": [[5.47, 0.0, 0.0], [0.0, 5.47, 0.0], [0.0, 0.0, 46.358212]], "positions": [[1.184456, 1.550544, 46.126866], [1.184456, 1.550544, 7.806219], [1.184456, 1.550544, 15.843785], [3.917628, 1.182631, 8.037582], [3.917628, 1.182631, 16.075148], [1.552372, 4.287369, 46.358197], [1.552372, 4.287369, 8.03755], [1.552372, 4.287369, 16.075116], [4.285544, 3.919456, 8.268913], [4.285544, 3.919456, 16.306479], [0.107046, 0.183825, 2.009391], [0.107046, 0.183825, 10.046957], [0.107046, 0.183825, 18.084523], [2.551148, 2.627979, 2.009391], [2.551148, 2.627979, 10.046957], [2.551148, 2.627979, 18.084523], [1.184456, 1.550544, 4.25013], [1.184456, 1.550544, 12.287696], [1.184456, 1.550544, 20.325262], [3.917628, 1.182631, 4.018767], [3.917628, 1.182631, 12.056333], [3.917628, 1.182631, 20.093899], [1.552372, 4.287369, 4.018799], [1.552372, 4.287369, 12.056365], [1.552372, 4.287369, 20.093931], [4.285544, 3.919456, 3.787436], [4.285544, 3.919456, 11.825002], [4.285544, 3.919456, 19.862568], [5.362954, 5.286175, 6.028174], [5.362954, 5.286175, 14.06574], [2.918852, 2.842021, 6.028174], [2.918852, 2.842021, 14.06574], [2.918852, 2.842021, 22.103306], [0.0, 0.0, 0.0], [0.0, 0.0, 8.037566], [0.0, 0.0, 16.075132], [2.735, 2.735, 8.037566], [2.735, 2.735, 16.075132], [0.0, 0.0, 4.018783], [0.0, 0.0, 12.056349], [0.0, 0.0, 20.093915], [2.735, 2.735, 4.018783], [2.735, 2.735, 12.056349], [2.735, 2.735, 20.093915], [2.775491, 5.429501, 2.009391], [2.775491, 5.429501, 10.046957], [2.775491, 5.429501, 18.084523], [0.028127, 2.706881, 2.009391], [0.028127, 2.706881, 10.046957], [0.028127, 2.706881, 18.084523], [2.694509, 0.040499, 6.028174], [2.694509, 0.040499, 14.06574], [5.441873, 2.763119, 6.028174], [5.441873, 2.763119, 14.06574], [5.441873, 2.763119, 22.103306], [1.367182, 1.367829, 23.805844], [1.367182, 1.367829, 31.268892], [1.367182, 1.367829, 38.731939], [4.102182, 1.367171, 24.132294], [4.102182, 1.367171, 31.595342], [4.102182, 1.367171, 39.05839], [4.102182, 1.367171, 0.163225], [1.367818, 4.102829, 23.805844], [1.367818, 4.102829, 31.268892], [1.367818, 4.102829, 38.731939], [4.102818, 4.102171, 24.132294], [4.102818, 4.102171, 31.595342], [4.102818, 4.102171, 39.05839], [4.102818, 4.102171, 0.163225], [0.235842, 4.9e-05, 25.83483], [0.235842, 4.9e-05, 33.297878], [0.235842, 4.9e-05, 40.760926], [2.499158, 2.735049, 25.83483], [2.499158, 2.735049, 33.297878], [2.499158, 2.735049, 40.760926], [1.367182, 1.367829, 27.863818], [1.367182, 1.367829, 35.326866], [1.367182, 1.367829, 42.789914], [4.102182, 1.367171, 27.537368], [4.102182, 1.367171, 35.000415], [4.102182, 1.367171, 42.463463], [1.367818, 4.102829, 27.863818], [1.367818, 4.102829, 35.326866], [1.367818, 4.102829, 42.789914], [4.102818, 4.102171, 27.537368], [4.102818, 4.102171, 35.000415], [4.102818, 4.102171, 42.463463], [5.234158, 5.469951, 22.103306], [5.234158, 5.469951, 29.566354], [5.234158, 5.469951, 37.029402], [5.234158, 5.469951, 44.49245], [2.970842, 2.734951, 29.566354], [2.970842, 2.734951, 37.029402], [2.970842, 2.734951, 44.49245], [0.0, 0.0, 23.969068], [0.0, 0.0, 31.432116], [0.0, 0.0, 38.895164], [2.735, 2.735, 23.969068], [2.735, 2.735, 31.432116], [2.735, 2.735, 38.895164], [2.735, 2.735, 0.0], [0.0, 0.0, 27.700592], [0.0, 0.0, 35.16364], [0.0, 0.0, 42.626688], [2.735, 2.735, 27.700592], [2.735, 2.735, 35.16364], [2.735, 2.735, 42.626688], [2.733372, 5.469785, 25.83483], [2.733372, 5.469785, 33.297878], [2.733372, 5.469785, 40.760926], [0.001628, 2.734785, 25.83483], [0.001628, 2.734785, 33.297878], [0.001628, 2.734785, 40.760926], [2.736628, 0.000215, 22.103306], [2.736628, 0.000215, 29.566354], [2.736628, 0.000215, 37.029402], [2.736628, 0.000215, 44.49245], [5.468372, 2.735215, 29.566354], [5.468372, 2.735215, 37.029402], [5.468372, 2.735215, 44.49245]]}, "structure_after_relaxing_A": {"symbols": ["O", "O", "O", "O", "O", "O", "O", "O", "O", "O", "O", "O", "O", "O", "O", "O", "O", "O", "O", "O", "O", "O", "O", "O", "O", "O", "O", "O", "O", "O", "O", "O", "O", "Nb", "Nb", "Nb", "Nb", "Nb", "Nb", "Nb", "Nb", "Nb", "Nb", "Nb", "K", "K", "K", "Ag", "Ag", "Ag", "K", "K", "Ag", "Ag", "Ag", "O", "O", "O", "O", "O", "O", "O", "O", "O", "O", "O", "O", "O", "O", "O", "O", "O", "O", "O", "O", "O", "O", "O", "O", "O", "O", "O", "O", "O", "O", "O", "O", "O", "O", "O", "O", "O", "O", "O", "Al", "Al", "Al", "Al", "Al", "Al", "Al", "Al", "Al", "Al", "Al", "Al", "Al", "La", "La", "La", "La", "La", "La", "La", "La", "La", "La", "La", "La", "La"], "cell": [[5.47, 0.0, 0.0], [0.0, 5.47, 0.0], [0.0, 0.0, 46.358212]], "positions": [[1.386333, 1.390985, 46.117423], [1.184456, 1.550544, 7.806219], [1.159875, 1.576546, 15.836745], [3.917628, 1.182631, 8.037582], [3.918077, 1.19838, 16.084723], [1.435149, 4.105843, 46.216118], [1.552372, 4.287369, 8.03755], [1.556061, 4.304618, 16.079013], [4.285544, 3.919456, 8.268913], [4.260832, 3.947252, 16.300788], [0.124638, 0.14606, 2.043823], [0.107046, 0.183825, 10.046957], [0.114061, 0.191041, 18.087118], [2.560466, 2.65686, 1.989172], [2.551148, 2.627979, 10.046957], [2.535711, 2.626969, 18.086305], [1.203729, 1.521517, 4.229776], [1.184456, 1.550544, 12.287696], [1.197279, 1.534121, 20.344063], [3.937973, 1.170287, 3.999758], [3.917628, 1.182631, 12.056333], [3.817905, 1.036456, 20.153985], [1.575981, 4.300056, 4.021052], [1.552372, 4.287369, 12.056365], [1.661008, 4.342451, 20.199804], [4.32474, 3.88854, 3.786515], [4.285544, 3.919456, 11.825002], [4.38536, 3.82029, 19.812732], [5.350094, 5.264813, 6.038635], [5.362954, 5.286175, 14.06574], [2.917432, 2.832348, 6.048827], [2.918852, 2.842021, 14.06574], [2.953427, 2.827693, 22.037477], [-0.006287, -0.009259, 0.173099], [0.0, 0.0, 8.037566], [0.028137, -0.047127, 16.07142], [2.735, 2.735, 8.037566], [2.747957, 2.685998, 16.065698], [-0.055435, -0.013856, 4.118043], [0.0, 0.0, 12.056349], [0.033348, 0.032696, 20.106284], [2.675067, 2.751101, 3.906218], [2.735, 2.735, 12.056349], [2.812028, 2.753413, 20.091871], [2.755938, 5.443387, 1.969736], [2.775491, 5.429501, 10.046957], [2.789183, 5.410688, 18.07198], [0.01432, 2.721594, 1.954392], [0.028127, 2.706881, 10.046957], [0.068312, 2.692423, 18.063359], [2.680876, 0.048962, 6.032892], [2.694509, 0.040499, 14.06574], [5.398432, 2.713947, 6.023684], [5.441873, 2.763119, 14.06574], [5.489321, 2.744426, 22.282065], [1.402121, 1.337378, 23.806579], [1.367182, 1.367829, 31.268892], [1.36213, 1.373608, 38.718364], [4.074701, 1.32845, 24.066583], [4.102182, 1.367171, 31.595342], [4.097137, 1.36008, 39.040475], [4.058195, 1.345964, -0.020866], [1.412482, 4.135109, 23.920268], [1.367818, 4.102829, 31.268892], [1.375564, 4.108113, 38.751429], [4.068098, 4.139481, 24.159646], [4.102818, 4.102171, 31.595342], [4.11017, 4.095177, 39.063327], [4.145445, 4.017088, 0.130061], [0.20492, 0.058595, 25.840051], [0.235842, 4.9e-05, 33.297878], [0.229981, 0.038983, 40.742006], [2.532733, 2.670771, 25.840377], [2.499158, 2.735049, 33.297878], [2.51087, 2.689351, 40.751783], [1.374529, 1.363138, 27.882942], [1.367182, 1.367829, 35.326866], [1.387925, 1.342829, 42.79732], [4.111027, 1.368922, 27.579335], [4.102182, 1.367171, 35.000415], [4.125437, 1.380358, 42.500611], [1.376584, 4.104355, 27.828732], [1.367818, 4.102829, 35.326866], [1.34998, 4.080904, 42.720981], [4.114303, 4.093564, 27.530047], [4.102818, 4.102171, 35.000415], [4.089502, 4.118672, 42.418922], [5.310489, 5.320875, 22.040183], [5.241239, 5.448707, 29.569579], [5.234158, 5.469951, 37.029402], [5.273845, 5.387476, 44.445561], [2.966299, 2.75413, 29.570139], [2.970842, 2.734951, 37.029402], [2.951468, 2.814948, 44.475582], [0.01011, -0.015541, 23.981816], [0.0, 0.0, 31.432116], [-0.000498, 0.00504, 38.883637], [2.737845, 2.744394, 23.98151], [2.735, 2.735, 31.432116], [2.737602, 2.729494, 38.888027], [2.740764, 2.718792, 0.058368], [-0.003292, 0.003323, 27.702671], [0.0, 0.0, 35.16364], [0.008936, -0.008477, 42.584106], [2.745629, 2.727258, 27.702973], [2.735, 2.735, 35.16364], [2.733464, 2.73618, 42.615024], [2.724571, 5.473222, 25.87829], [2.733372, 5.469785, 33.297878], [2.734303, 5.474923, 40.740481], [0.003865, 2.723319, 25.773027], [0.001628, 2.734785, 33.297878], [0.006682, 2.732746, 40.744427], [2.746915, 0.01505, 22.296992], [2.73825, -0.003944, 29.569726], [2.736628, 0.000215, 37.029402], [2.744759, -0.017128, 44.456635], [5.470077, 2.738366, 29.545949], [5.468372, 2.735215, 37.029402], [5.456666, 2.734849, 44.475315]]}}, "run_times": ["r²SCAN relaxation of a strained layer in the DFT code, 4 runs (20 atoms): 17 to 101 s each on 16 vCPUs (AMD EPYC).", "r²SCAN bands and permittivity of a strained layer in the DFT code, 2 runs (20 atoms): 84 to 181 s each on 16 vCPUs (Intel Xeon).", "r²SCAN, HSE06, dielectric-dependent hybrid and spin–orbit levels of a strained layer in the DFT code, 2 runs (20 atoms): 85 to 93 s each on 16 vCPUs (AMD EPYC, Intel Xeon).", "r²SCAN relaxation of the superlattice (120 atoms): 321 s on 16 vCPUs (Intel Xeon)."]}